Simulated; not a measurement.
{"formula": "InP", "crystal": "InP", "space_group": "F-43m", "property": "how much a point defect lowers the lattice thermal conductivity", "of": {"defect": "Be on In's site", "site": "4a (0, 0, 0)", "charge": -1, "unpaired_electrons": 0, "guest's_distance_from_that_site_in_r²SCAN_Å": 0.01, "masses_amu": {"Be": 9.0, "In": 114.8}, "1e20_per_cm3_as_percent_of_the_atoms": 0.26}, "series": ["Defects on In's site in InP, at a charge of −1, as scatterers of heat", "Be on In's site in InP, at each charge, as a scatterer of heat", "Be on In's site in different crystals, at a charge of −1, as a scatterer of heat"], "method": {"programs": "VASP 6.6.1 for the forces, phono3py 4.13 for three-phonon scattering and the Boltzmann equation, FourPhonon 1.3 for four-phonon scattering, and our own scripts for the sum over the three lowest branches, isotope scattering (by Tamura's formula), relaxations, force constants and T-matrix", "steps": ["The defect's spin and starting structure were taken from a separate search of ours in VASP, among several structures. By that search's energies in r²SCAN+rVV10, set against HSE06's band edges, this is its stable charge for Fermi levels from 0.05 to 1.42 eV above the valence-band top, in a gap of 1.42 eV.", "It was relaxed in r²SCAN in supercells of 64 and 216 sites, and from r²SCAN's structure in HSE06 and in PBEsol in 64, each at that method's own lattice constants, in a uniform background charge. Since one k-point can distort a defect in the small supercell, r²SCAN relaxed it there with 4 symmetric ones, and the force that one alone then leaves was taken out of the other two methods' relaxations. Its distances and stretching constants are given for the large supercell in r²SCAN, and for the small one in the other two.", "In each of those, force constants were calculated for the guest and its first neighbours, and for any far-moved or spin-bearing atoms and their neighbours, by moves of ±0.02 Å, with symmetry used for equivalent atoms. In r²SCAN's small supercell that was done for the nearest 17 atoms, out to about the second neighbours, and every method takes the outer ones' part from there. HSE06 and PBEsol take the change from the small supercell to the large one from r²SCAN. Further out, to about 12 Å, the change in the force constants comes from the defect's strain and the pure crystal's third-order constants.", "Each phonon's rate of scattering is the T-matrix's, which holds to all orders for one defect in an endless crystal (after Mingo and others, 2010). It's averaged over the defect's orientations, multiplied by the concentration, and added to the phonon's other rates. A rate that is given for a frequency is a weighted mean over the phonons within about 12% of it, each scaled to it as the fourth power (or within about 20% and as the square, for the pure crystal's). So near a sharp resonance it can be far from the rate at that very frequency. Mass and bonds interfere, so their separate parts don't add up to the whole. A resonance here is a frequency at which one scattering channel's phase shift rises through an odd multiple of π/2, where that channel scatters as strongly as it can. It may be sharp or very broad, and is counted only if the shift goes on by at least 0.1π before it falls back. The shifts are found with the crystal's spectrum smoothed over about 0.2% of its highest frequency, so a resonance that needs a sharper feature of that spectrum, such as a flat band's edge, isn't counted. In 200 tests on coarser grids of frequencies and wavevectors, 96% gave the same result within 3%. In the others the lowest resonance moved by up to 60%, or was found on only one grid.", "The pure crystal was relaxed in each method, at 0 K and with no thermal expansion. HSE06's was relaxed in r²SCAN with the hybrid's change in the forces and stress added, as found in a supercell of 64 atoms.", "Its harmonic force constants come from moving each atom by ±0.02 Å, in r²SCAN in a supercell of 216 atoms. HSE06's and PBEsol's are those, plus the method's own difference from r²SCAN in 64 atoms. Each supercell has one k-point, away from Γ, and a cutoff of 420 eV. The host's In has its d shell in the PAW core. The dipoles' long-range part has VASP's Born charges in PBEsol, and the electronic permittivity in r²SCAN from our DFT code. It's multiplied by 1.01 in HSE06 and 0.87 in PBEsol, as fitted to their distant force constants.", "Its third- and fourth-order constants were fitted to the forces in small, randomly shaken supercells, in r²SCAN and in PBEsol. HSE06 has no fit of its own. It takes r²SCAN's, with the third order multiplied by 1.04, the ratio of the two methods' cubic forces in one shaken supercell.", "The conductivity is the lattice's alone, with three-phonon, four-phonon and natural isotope scattering, and is a mean over directions unless one is named. Relaxation times were summed over a mesh of 29,791 wavevectors, except in the three lowest branches, which our own script summed over 6,000 distinct ones that crowd towards Γ. There the three- and four-phonon rates are interpolated, with the three-phonon ones near Γ calculated on meshes two and four times as fine. For longer waves than were calculated, both are taken to fall as the square of the frequency. What the full solution of the Boltzmann equation adds to the relaxation times' result was taken from a mesh of 9,261 wavevectors, and the tunnelling between branches was added."], "known_error": "This method missed our pass mark against measurements at 300 K. For 11 impurities that give few free carriers, r²SCAN's added thermal resistivity is typically off by a factor of 1.6, either way, where the mark was 1.5. The worst three are off by 2.5 to 3, and the conductivity itself typically by 22%. Of 21 pairs of their samples that differ clearly, 15 are in the right order. A twelfth impurity gave no result. It's much worse for dopants that give free carriers. For five in Si, 3C-SiC and GaN, the measured added resistivity is typically four times r²SCAN's, and can be far more, probably because the carriers' own scattering is left out. So these values aren't those of a crystal with that many free carriers. The change in the force constants is cut off beyond the nearest atoms, in every method alike. Against r²SCAN's own forces for a frozen sound wave, on ten dopants, that put the bonds' part of the scattering off by about 10% in the middle of the acoustic band, and by a typical factor of 1.5 (2.7 at worst) at the lowest frequencies tested, either way. Against published calculations of 12 defects, r²SCAN's added resistivity is within 40% for nine. For three shallow dopants it's about two to four times smaller than theirs, which we haven't explained."}, "results": {"r²SCAN": {"mean_conductivity_at_300_K_without_free_carriers_W_per_m_K": {"pure": 63.4, "1e17 per cm³": 63.3, "1e18 per cm³": 62.3, "1e19 per cm³": 54.5, "1e20 per cm³": 30.4, "1e21 per cm³": 11.9}, "defects_per_cm3_that_lower_it_by": {"a tenth": 6.5e+18, "half": 8.9e+19}, "with_1e20_defects_per_cm3": {"fall_at_300_K_percent": 52, "added_thermal_resistivity_at_300_K_m_K_per_kW": 17, "conductivity_at_300_K_with_part_of_the_scattering_W_per_m_K": {"the change of mass alone": 33.5, "the change of the bonds alone": 42.3}, "other_conductivities_W_per_m_K": {"at 200 K": {"pure": 114, "with_defects": 42.4}, "at 400 K": {"pure": 41.8, "with_defects": 23.8}, "at 600 K": {"pure": 23.1, "with_defects": 16.1}, "with boundaries that limit free paths to 20 nm, at 300 K": {"pure": 5.05, "with_defects": 3.74}, "with boundaries that limit free paths to 100 nm, at 300 K": {"pure": 14.2, "with_defects": 8.4}, "with boundaries that limit free paths to 1000 nm, at 300 K": {"pure": 36.9, "with_defects": 18.1}}, "below_which_half_of_the_heat_is_carried_by_relaxation_times_at_300_K": {"frequency_THz": {"pure": 1.5}, "free_path_nm": {"pure": 620}}, "mean_scattering_rates_of_phonons_at_300_K_per_ns": {"0.5 THz": {"by_the_defects": 0.052, "by_their_mass_alone": 0.041, "by_their_bonds_alone": 0.011, "in_the_pure_crystal": 1.2}, "1 THz": {"by_the_defects": 1.1, "by_their_mass_alone": 0.71, "by_their_bonds_alone": 0.33, "in_the_pure_crystal": 5.0}, "1.5 THz": {"by_the_defects": 7.8, "by_their_mass_alone": 4.3, "by_their_bonds_alone": 3.6, "in_the_pure_crystal": 5.9}, "2 THz": {"by_the_defects": 36, "by_their_mass_alone": 18, "by_their_bonds_alone": 29, "in_the_pure_crystal": 20}}}, "lowest_resonance": {"frequency_THz": 3.2}, "the_guest's_neighbours": [{"to": "4 P", "distance_Å": 2.26, "stretching_constant_eV_per_Å2": 2.8}], "In's_neighbours_in_the_pure_crystal": [{"to": "4 P", "distance_Å": 2.58, "stretching_constant_eV_per_Å2": 5.6}], "principal_stiffnesses_against_moving_that_atom_alone_eV_per_Å2": {"Be": [5.8, 5.8, 5.8], "In in the pure crystal": [9.1, 9.1, 9.1]}}, "HSE06": {"mean_conductivity_at_300_K_without_free_carriers_W_per_m_K": {"pure": 70.2, "1e17 per cm³": 70.0, "1e18 per cm³": 68.8, "1e19 per cm³": 60.2, "1e20 per cm³": 33.5, "1e21 per cm³": 12.9}, "defects_per_cm3_that_lower_it_by": {"a tenth": 6.4e+18, "half": 8.8e+19}, "with_1e20_defects_per_cm3": {"fall_at_300_K_percent": 52, "added_thermal_resistivity_at_300_K_m_K_per_kW": 16, "conductivity_at_300_K_with_part_of_the_scattering_W_per_m_K": {"the change of mass alone": 36.5, "the change of the bonds alone": 48.0}, "other_conductivities_W_per_m_K": {"at 200 K": {"pure": 124, "with_defects": 46.4}, "at 400 K": {"pure": 46.4, "with_defects": 26.2}, "at 600 K": {"pure": 26.5, "with_defects": 18.0}, "with boundaries that limit free paths to 20 nm, at 300 K": {"pure": 5.17, "with_defects": 3.84}, "with boundaries that limit free paths to 100 nm, at 300 K": {"pure": 14.8, "with_defects": 8.8}, "with boundaries that limit free paths to 1000 nm, at 300 K": {"pure": 39.8, "with_defects": 19.5}}, "below_which_half_of_the_heat_is_carried_by_relaxation_times_at_300_K": {"frequency_THz": {"pure": 1.6}, "free_path_nm": {"pure": 690}}, "mean_scattering_rates_of_phonons_at_300_K_per_ns": {"0.5 THz": {"by_the_defects": 0.045, "by_their_mass_alone": 0.037, "by_their_bonds_alone": 0.0084, "in_the_pure_crystal": 1.1}, "1 THz": {"by_the_defects": 0.88, "by_their_mass_alone": 0.62, "by_their_bonds_alone": 0.23, "in_the_pure_crystal": 4.9}, "1.5 THz": {"by_the_defects": 6.0, "by_their_mass_alone": 3.6, "by_their_bonds_alone": 2.3, "in_the_pure_crystal": 4.6}, "2 THz": {"by_the_defects": 27, "by_their_mass_alone": 14, "by_their_bonds_alone": 20, "in_the_pure_crystal": 17}}}, "lowest_resonance": {"frequency_THz": 3.3}, "the_guest's_neighbours": [{"to": "4 P", "distance_Å": 2.27, "stretching_constant_eV_per_Å2": 2.7}], "In's_neighbours_in_the_pure_crystal": [{"to": "4 P", "distance_Å": 2.56, "stretching_constant_eV_per_Å2": 5.8}], "principal_stiffnesses_against_moving_that_atom_alone_eV_per_Å2": {"Be": [6.0, 6.0, 6.0], "In in the pure crystal": [9.4, 9.4, 9.4]}}, "PBEsol": {"mean_conductivity_at_300_K_without_free_carriers_W_per_m_K": {"pure": 52.4, "1e17 per cm³": 52.4, "1e18 per cm³": 51.6, "1e19 per cm³": 45.7, "1e20 per cm³": 26.6, "1e21 per cm³": 11.0}, "defects_per_cm3_that_lower_it_by": {"a tenth": 7.3e+18, "half": 1e+20}, "with_1e20_defects_per_cm3": {"fall_at_300_K_percent": 49, "added_thermal_resistivity_at_300_K_m_K_per_kW": 18, "conductivity_at_300_K_with_part_of_the_scattering_W_per_m_K": {"the change of mass alone": 29.8, "the change of the bonds alone": 35.4}, "other_conductivities_W_per_m_K": {"at 200 K": {"pure": 97.6, "with_defects": 38.0}, "at 400 K": {"pure": 34.2, "with_defects": 20.5}, "at 600 K": {"pure": 18.5, "with_defects": 13.5}, "with boundaries that limit free paths to 20 nm, at 300 K": {"pure": 4.65, "with_defects": 3.47}, "with boundaries that limit free paths to 100 nm, at 300 K": {"pure": 12.4, "with_defects": 7.56}, "with boundaries that limit free paths to 1000 nm, at 300 K": {"pure": 30.6, "with_defects": 15.8}}, "below_which_half_of_the_heat_is_carried_by_relaxation_times_at_300_K": {"frequency_THz": {"pure": 1.4}, "free_path_nm": {"pure": 630}}, "mean_scattering_rates_of_phonons_at_300_K_per_ns": {"0.5 THz": {"by_the_defects": 0.064, "by_their_mass_alone": 0.048, "by_their_bonds_alone": 0.015, "in_the_pure_crystal": 1.5}, "1 THz": {"by_the_defects": 1.4, "by_their_mass_alone": 0.84, "by_their_bonds_alone": 0.49, "in_the_pure_crystal": 4.5}, "1.5 THz": {"by_the_defects": 11, "by_their_mass_alone": 5.6, "by_their_bonds_alone": 6.6, "in_the_pure_crystal": 9.6}, "2 THz": {"by_the_defects": 52, "by_their_mass_alone": 27, "by_their_bonds_alone": 49, "in_the_pure_crystal": 27}}}, "lowest_resonance": "none up to 2.9 THz, below which over 90% of the pure crystal's heat is carried", "the_guest's_neighbours": [{"to": "4 P", "distance_Å": 2.25, "stretching_constant_eV_per_Å2": 3.1}], "In's_neighbours_in_the_pure_crystal": [{"to": "4 P", "distance_Å": 2.57, "stretching_constant_eV_per_Å2": 5.6}], "principal_stiffnesses_against_moving_that_atom_alone_eV_per_Å2": {"Be": [6.2, 6.2, 6.2], "In in the pure crystal": [8.9, 8.9, 8.9]}}}, "agreement": "At 300 K, 1e20 of these defects per cm³ lower the mean conductivity by 52% in r²SCAN, 52% in HSE06 and 49% in PBEsol. So the methods agree closely on the added resistivity, whose largest value is 1.18 times the smallest. Beside that of the In that it replaces, the guest's mean stiffness is 37% lower in r²SCAN, 35% lower in HSE06 and 30% lower in PBEsol. In every method the change of mass alone scatters more than that of the bonds. The lowest resonance is at 3.2 THz in r²SCAN and 3.3 THz in HSE06, but PBEsol has none in the range that was searched.", "structure": {"host": {"cell_in_Å": {"r²SCAN": {"a": 5.947}, "HSE06": {"a": 5.922}, "PBEsol": {"a": 5.932}}, "sites_in_r²SCAN": [["In", "4a", 0.0, 0.0, 0.0], ["P", "4c", 0.25, 0.25, 0.25]], "starting_structure": "a measured one from the Crystallography Open Database"}, "the_guest's_place_in_r²SCAN_as_fractions_of_the_cell": [0.001, 0.001, 0.999], "nearby_atoms_in_r²SCAN_in_Å_from_the_guest_with_x_along_a_and_y_in_the_plane_of_a_and_b": [["Be", 0.0, 0.0, 0.0], ["P", 1.3, 1.3, 1.31], ["P", -1.31, 1.3, -1.3], ["P", 1.3, -1.31, -1.3], ["P", -1.31, -1.31, 1.31], ["In", 2.89, 2.89, 0.03], ["In", -0.03, 2.89, -2.89], ["In", 2.89, -0.03, -2.89], ["In", -2.89, -2.89, 0.03], ["In", -2.89, 0.02, -2.89], ["In", 2.89, 0.02, 2.89], ["In", -0.03, -2.89, 2.89], ["In", 2.89, -2.89, -0.02], ["In", 0.02, -2.89, -2.89], ["In", -2.89, 2.89, -0.02], ["In", -2.89, -0.03, 2.89], ["In", 0.02, 2.89, 2.89]]}, "notes": {"on all the methods": ["These values are for this defect alone, spread at random, with no clusters or precipitates. The higher concentrations may be far more than the crystal can dissolve.", "A charged defect comes with free carriers or with other defects that balance its charge, and their own scattering is left out, as is any heat that carriers conduct. For a shallow dopant, the free carriers can scatter more than the dopant does.", "The charge's pull on the ions is included only within the supercell. In 16 tests in r²SCAN, carrying it on to 11 Å by Coulomb's law typically raised the added resistivity by about 10% (from −4 to +21%), so it's probably a little low here, unless other charges screen that pull. The rates at the lowest frequencies typically rose by half, and at most nearly threefold, while some others fell. In 56 more tests it moved the lowest resonance by over 10% in about a tenth, and at most by a factor of two.", "Spin–orbit coupling is left out.", "In r²SCAN, the added resistivity at 1e20 per cm³ changes by 1.6% without the finest mesh of wavevectors, by relaxation times, and by 5.2% if the second neighbours' own force constants come from the strain alone.", "The pure crystal's own force constants and scattering rates were calculated once beforehand, in 161 core-hours, which the runs below leave out.", "VASP prints its BRMIX warning once in a charged cell's first, rough run, since that starts from neutral atoms' density. That one is harmless."]}, "run_times": ["r²SCAN relaxation in VASP, 2 runs (64 to 216 atoms): 719 to 1,584 s each on 32 vCPUs (AMD EPYC, Intel Xeon).", "r²SCAN relaxation in VASP (64 atoms): 83 s on 16 vCPUs (AMD EPYC).", "r²SCAN force constants in VASP (64 atoms): 633 s on 16 vCPUs (AMD EPYC).", "the change in the force constants, and the supercell's stability, 4 runs: 1 to 3 s each on 4 vCPUs (AMD EPYC).", "r²SCAN force constants in VASP, 2 runs (216 atoms): 1,389 to 1,930 s each on 32 vCPUs (AMD EPYC).", "the T-matrix, and the Boltzmann equation in phono3py, 3 runs: 299 to 496 s each on 16 vCPUs (AMD EPYC, Intel Xeon).", "the scattering's phase shifts, for any resonances, 3 runs: 62 to 80 s each on 16 vCPUs (AMD EPYC).", "HSE06 relaxation in VASP (64 atoms): 449 s on 16 vCPUs (Intel Xeon).", "HSE06 force constants in VASP (64 atoms): 1,519 s on 16 vCPUs (Intel Xeon).", "PBEsol relaxation in VASP, 2 runs (64 atoms): 216 to 232 s each on 16 vCPUs (AMD EPYC, Intel Xeon).", "PBEsol force constants in VASP (64 atoms): 397 s on 16 vCPUs (AMD EPYC)."]}